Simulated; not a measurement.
{"formula": "Sr5Co3F19", "space_group": "Cc", "property": "relaxed structure and formation energy", "method": {"name": "r²SCAN+U (U = 2.3 eV on Co)", "program": "dft", "known_error": "On oxides and halides with a U in our tests, it missed measured formation enthalpies by 0.03 eV per atom and volumes by 1% on average. Its competing phases and elements may have used any of our builds. Put on one zero, their energies agreed within 0.13 meV per atom in nine of ten, but about one magnetic run in fifty ended in another state."}, "notes": ["The hull is built from a list of measured and predicted phases of these elements, in the same method. Most of those were relaxed by a learned potential and then loosely by DFT, which in a few left the potential's cell as it was.", "The energies of the metals with a U, and of O₂, F₂ and Cl₂, each have a shift that is fitted to measured formation enthalpies.", "In our tests on fluorides of Cr and Co, the method favoured the metal's higher valence by about 0.2 eV per metal atom, which bears on the energy above the hull.", "A label such as Sr1 counts that element's sites, in the structure's order.", "The formation energy is relative to fcc Sr (ferromagnetic in r²SCAN, unlike the real metal; the moments lower that metal by about 8 meV per Sr atom), Co's fitted energy and F₂'s fitted energy.", "In our tests on five chlorides and bromides, the gap in r²SCAN with a U was up to 1.5 eV too narrow. We have tested no fluoride, whose gap may be several eV too narrow.", "r²SCAN+U can choose the wrong magnetic order, or give one to a crystal that really has none.", "With a U, an order of the d orbitals can distort a crystal far more than it really does."], "caution": "Some of these results are doubtful; see the notes after them.", "structure": {"cell": {"a": 15.747, "b": 14.114, "c": 7.254, "beta": 114.86}, "sites": [["Sr", "4a", 0, 0.027, 0], ["Sr", "4a", 0.0549, 0.2664, 0.7267], ["Sr", "4a", 0.2158, 0.4339, 0.4056], ["Sr", "4a", 0.2552, 0.0653, 0.9484], ["Sr", "4a", 0.4106, 0.2216, 0.5871], ["Co", "4a", 0.1521, 0.1721, 0.3419], ["Co", "4a", 0.3223, 0.3364, 0.0079], ["Co", "4a", 0.4815, 0.0017, 0.4823], ["F", "4a", 0.0325, 0.3845, 0.9634], ["F", "4a", 0.0551, 0.205, 0.0706], ["F", "4a", 0.0578, 0.0968, 0.3547], ["F", "4a", 0.0888, 0.0962, 0.7743], ["F", "4a", 0.1024, 0.4498, 0.6381], ["F", "4a", 0.1043, 0.279, 0.4402], ["F", "4a", 0.176, 0.0658, 0.1951], ["F", "4a", 0.2298, 0.2388, 0.888], ["F", "4a", 0.2309, 0.4035, 0.0758], ["F", "4a", 0.2427, 0.2524, 0.3433], ["F", "4a", 0.2479, 0.1114, 0.5871], ["F", "4a", 0.2817, 0.4184, 0.7822], ["F", "4a", 0.3578, 0.0561, 0.3429], ["F", "4a", 0.3737, 0.383, 0.5134], ["F", "4a", 0.3884, 0.2552, 0.2272], ["F", "4a", 0.4081, 0.4366, 0.1458], ["F", "4a", 0.4131, 0.2867, 0.9069], ["F", "4a", 0.4251, 0.1057, 0.0208], ["F", "4a", 0.4803, 0.0561, 0.736]], "relaxed_in": "r²SCAN+U (U = 2.3 eV on Co)", "before_relaxation": {"source": "a calculated one from the Materials Cloud three-dimensional crystals database, as copied in the data set Massive Atomic Diversity", "space_group": "I4/m", "cell": {"a": 14.2, "c": 7.24}, "sites": [["Sr", "4d", 0, 0.5, 0.25], ["Sr", "8h", 0.0506, 0.2206, 0], ["Sr", "8h", 0.2517, 0.4326, 0], ["Co", "4e", 0, 0, 0.2502], ["Co", "8h", 0.1804, 0.6626, 0], ["F", "2a", 0, 0, 0], ["F", "2b", 0, 0, 0.5], ["F", "8h", 0.0732, 0.3838, 0], ["F", "8h", 0.1105, 0.5466, 0], ["F", "8h", 0.2285, 0.2543, 0], ["F", "16i", 0.0486, 0.8807, 0.24], ["F", "16i", 0.0891, 0.7044, 0.1805], ["F", "16i", 0.0983, 0.2425, 0.3227]]}}, "values": {"formation_energy_eV_per_atom": -3.328, "energy_above_hull_meV_per_atom": 0, "band_gap_eV": 2.18, "gap_is_direct": true, "least_direct_gap_eV": 2.18, "density_g_per_cm3": 4.43, "volume_Å3_per_atom": 13.55, "magnetic_order": "antiferromagnetic", "kind_of_order_is_decided_in_this_method": true, "net_moment_μB_per_formula_unit": 0.0, "dimensions_of_bonding": 3, "is_polar": true, "nearest_neighbours_Å": {"Co–F": 1.82, "Sr–F": 2.36}, "neighbours": {"Sr1": "9 F at 2.40 to 2.74 Å", "Sr2 and Sr4": "9 F at 2.42 to 2.84 Å", "Sr3": "9 F at 2.38 to 2.93 Å [3 more F at 3.33 to 3.38 Å]", "Sr5": "10 F at 2.36 to 3.05 Å [2 more F at 3.45 to 3.47 Å]", "Co1, Co2 and Co3": "6 F at 1.82 to 2.00 Å [CoF₆ octahedron, angles 82 to 107°]", "F1": "1 Co at 1.83 Å and 2 Sr at 2.52 and 2.86 Å", "F2, F5 and F13": "1 Co at 1.90 to 1.97 Å and 3 Sr at 2.55 to 2.93 Å", "F3, F8, F9, F10, F12, F15, F16, F17 and F18": "1 Co at 1.82 to 1.99 Å and 2 Sr at 2.41 to 2.67 Å", "F4": "4 Sr at 2.42 to 2.74 Å", "F6": "1 Co at 1.95 Å and 3 Sr (1 at 2.51, 1 at 2.88 and 1 at 3.05 Å)", "F7": "1 Co at 1.97 Å and 3 Sr (1 at 2.54, 1 at 2.57 and 1 at 2.59 Å)", "F11": "1 Co at 1.98 Å and 3 Sr (1 at 2.66, 1 at 2.71 and 1 at 3.00 Å)", "F14": "3 Sr (1 at 2.36, 1 at 2.38 and 1 at 2.40 Å)", "F19": "2 Co at 1.96 and 2.00 Å (133° apart) and 1 Sr at 2.61 Å"}, "shortest_distances_of_other_pairs_Å": {"Sr–Co": 3.33, "Co–Co": 3.63, "Sr–Sr": 3.71}, "lowest_mixture_of_other_formulas": [{"formula": "SrCoF5", "space_group": "C2/c", "share_of_atoms": 0.778, "formation_energy_eV_per_atom": -3.055, "structure_is_by_analogy": true}, {"formula": "SrF2", "space_group": "Fm-3m", "share_of_atoms": 0.222, "formation_energy_eV_per_atom": -4.254, "structure_is_from": "the Materials Project"}], "energy_above_that_mixture_meV_per_atom": -6}, "notes_on_the_results": {"notes": ["A learned potential took the first steps in at least one of the crystal's relaxations, and DFT finished the one that gave this structure. No distortion of lower symmetry was looked for, except any that an order of spins or orbitals brings, so the crystal may be unstable against one.", "The crystal's relaxation began in space group I4/m with 54 atoms in the primitive cell, and didn't keep that symmetry.", "Another structure of this formula, one from the Materials Project in space group I4/m, lies 26 meV per atom above the crystal.", "Occupations of the d shells' natural orbitals, out of 1 for each spin, with U = 2.3 eV on Co: Co3, majority 1.00 × 3, 0.99 × 2 and minority 1.00, 0.32, 0.18, 0.12 × 2; Co1, majority 1.00 × 3, 0.99 × 2 and minority 1.00, 0.30, 0.20, 0.11 × 2; Co2, majority 1.00 × 3, 0.99 × 2 and minority 1.00, 0.29, 0.22, 0.11, 0.10.", "The electrons with a U may settle in several states, and this is the lowest that a search found in this cell. The orbitals with a U have less symmetry than the starting structure, and the atoms were free to follow.", "The band gap is direct, at the zone-boundary point k = (0, 0, 0.5). The conduction bands are as low at the zone-boundary point k = (1, 0, −0.5), to within 0.01 eV. Here k is in the reciprocal axes of the conventional cell."]}, "run_times": {"relaxation_and_ground_state": ["The learned potential PET-OMat, first guess at the structure, which DFT may not use (54 atoms): 10 s on 4 vCPUs (Intel Xeon).", "r²SCAN+U single point, 151 runs: from 19 s (54 atoms, 18 k-points, light settings) to 36 min (108 atoms, 32 k-points, spin-polarised) on 16 vCPUs, summing to 12 h.", "r²SCAN+U single point, 2 runs (54 atoms, 18 k-points): 80 s (light settings) and 8.8 min (spin-polarised) on 4 vCPUs (Intel Xeon).", "r²SCAN+U search for the lowest filling of the orbitals, 4 runs (54 atoms, 3 k-points, spin-polarised, light settings): 2.6 to 55 min each on 4 vCPUs (AMD EPYC), summing to 2.1 h.", "r²SCAN+U search for the lowest filling of the orbitals, 3 runs (54 atoms, 4 k-points, spin-polarised, light settings): 4.6 to 10 min each on 16 vCPUs, summing to 20 min.", "r²SCAN+U relaxation, 26 runs: from 57 s (54 atoms, 24 k-points, 7 steps) to 47 min (54 atoms, 24 k-points, spin-polarised, 19 steps) on 16 vCPUs, summing to 3.9 h.", "r²SCAN+U relaxation (54 atoms, 18 k-points, 8 steps): 6.7 min on 4 vCPUs (Intel Xeon).", "r²SCAN+U single point (54 atoms, 24 k-points, spin-polarised): 1.9 min on 16 vCPUs (AMD EPYC).", "r²SCAN+U search for the lowest filling of the orbitals, with its SCF unconverged (54 atoms, 4 k-points, spin-polarised, light settings): 19 min on 4 vCPUs (Intel Xeon).", "r²SCAN+U single point with band energies, 2 runs (54 atoms, 60 k-points, spin-polarised): 4.7 min (bands at 97 k-points) and 8.2 min (bands at 45 k-points) on 16 vCPUs (Intel Xeon).", "Together these used 277 vCPU-hours."]}}